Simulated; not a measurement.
{"formula": "BaMgPtGe2", "space_group": "I-4m2", "property": "orbital make-up of the electronic states", "method": {"name": "r²SCAN, with Löwdin's projections of the states", "program": "our DFT code", "known_error": "In our tests on 61 crystals, our DFT code and VASP agreed within 0.05 eV on a centre and 1 point on a share nine times in ten, but another choice of orbitals often changes a share by 10 to 60% of itself, and typically moves a centre by 0.1 eV, or by 0.3 for an early metal's d and 0.7 for a metal's p."}, "notes": ["Our DFT code projects the states on free atoms' orbitals, made orthogonal by Löwdin's method, and our own script averages over energy, so counts and shares are approximate.", "A shell's centre is the mean energy of the middle 80% of its filled states, over all its element's atoms, and its marks are the means around their 10% and 90% points. Its count includes its share of the bonds, so a formally empty shell has one too.", "Energies are from the Fermi level, and states are counted down to −12 eV, or −17 for Ba 5p, Ge 4s and Ge 4p. A shell may have gaps between its marks, so its centre is a mean and needn't be a level. Weight in a distant band can pull a mark far out, and the centre too.", "Densities of states are of both spins, and are converged to about 5%, except beside narrow peaks and in dips. Those at the Fermi level are averaged over about 0.1 eV, so beside a steep edge they take in its tail.", "The rest of the states lies in shells that aren't named, such as most elements' outer s, or in no orbital, as between the atoms. Most metals' empty p shells aren't projected on, so their neighbours' counts and shares take in part of that weight.", "The empty d shell of Ba is projected on for the shares, and not for the counts.", "The d shell of Ba is wide enough to take in part of the neighbours' states, so its weight at the Fermi level can be too high.", "These states are calculated without spin–orbit coupling, which would split Ba 5p and Pt 5d."], "values": {"filled_shells": {"Ba 5p": {"electrons_per_atom": 6.0, "centre_eV": -13.08, "lower_mark_eV": -13.3, "upper_mark_eV": -11.8}, "Pt 5d": {"electrons_per_atom": 9.1, "centre_eV": -3.0, "lower_mark_eV": -4.2, "upper_mark_eV": -1.2}, "Ge 4s": {"electrons_per_atom": 1.6, "centre_eV": -8.32, "lower_mark_eV": -9.8, "upper_mark_eV": -3.2}, "Ge 4p": {"electrons_per_atom": 3.5, "centre_eV": -2.43, "lower_mark_eV": -5.5, "upper_mark_eV": -0.4}}, "states_at_the_fermi_level_per_eV_per_atom": 0.35, "mean_states_per_eV_per_atom_in_ranges_from_the_fermi_level": {"−1.5 to 0 eV": 0.6, "−0.3 to 0 eV": 0.5, "0 to 0.3 eV": 0.3, "0 to 1.5 eV": 0.26}, "shares_at_the_fermi_level_percent": {"Ge 4p": 47, "Ba 5d": 20, "Pt 5d": 19, "Ge 4s": 4, "the rest": 9}, "states_at_the_fermi_level_per_eV_per_atom_of_its_element": {"Ba 5d": 0.36, "Pt 5d": 0.34, "Ge 4s": 0.037, "Ge 4p": 0.42}}, "structure": {"cell": {"a": 4.437, "c": 11.26}, "sites": [["Ba", "2a", 0, 0, 0], ["Mg", "2c", 0, 0.5, 0.25], ["Pt", "2d", 0, 0.5, 0.75], ["Ge", "4e", 0, 0, 0.3776]], "relaxed_in": "r²SCAN", "starting_structure": "a calculated one from the Alexandria database"}, "ground_state": {"method": "r²SCAN", "program": "our DFT code", "energy_above_hull_meV_per_atom": 87, "magnetic_order": "none"}, "notes_on_the_results": {"notes": ["Within 1.5 eV of the Fermi level the density of states, per eV and atom and averaged over about 0.1 eV, is highest (0.98) at −0.70 eV. It stays above half of that from −0.97 to −0.12 eV. Within 1.5 eV of the Fermi level it is lowest (0.17) at +1.20 eV."]}, "run_times": {"this_property": ["Our DFT code, r²SCAN single point with density of states, 2 runs (5 atoms, 9×9×9 k-mesh, 16×16×16 k-mesh for the density of states): 1.7 to 1.8 min each on 4 vCPUs (Intel Xeon).", "Of these, the runs added for the analysis of the shells (methods run: r²SCAN) used 7.0 vCPU-minutes.", "Of these, the runs added for the analysis of the Fermi level (methods run: r²SCAN) used 6.8 vCPU-minutes.", "A calculation may also rest on runs that weren't added for it."]}}